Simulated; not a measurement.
{"formula": "ScNb2Fe9", "space_group": "R-3m", "property": "magnetocrystalline anisotropy and orbital moments", "method": {"name": "r²SCAN with spin–orbit coupling, in the projected form, by second variation, summed by tetrahedra, without the spins' canting", "program": "dft", "known_error": "On 20 ferromagnetic metals in our tests, given their measured structures and orders, it had the measured easy direction for 16 and the anisotropy constant within a factor of two for 10, but another order can reverse its sign. r²SCAN has no unique form for spins that can tilt. On 60 random magnets with small cells, in the DFT code but with smearing, older PAW data and coarser k-meshes, the spin–orbit part in its multicollinear form, which we trust less, differed from the projected form's by a median of 21%, and had the other sign for 6."}, "notes": ["The anisotropy field is 2K/M, the magnetic hardness is √(K/μ₀M²), and the bound on the energy product is for a coercivity as large as that field.", "The anisotropy is for 0 K, and includes the dipolar energy. We haven't tested the orbital moments against measurements.", "An element's sites are numbered as they come in the structure.", "The remaining notes are on the crystal's structure and ground state.", "r²SCAN puts the magnetic metals Cr, Fe and Co too low in energy beside many of their compounds, so one that has been made can seem unstable, most of all where that element is among its competing phases.", "r²SCAN can give a metal moments that are too large, or that the real one lacks, and can choose the wrong order."], "caution": "Some of these results are doubtful; see the notes after them.", "structure": {"cell": {"a": 4.889, "c": 23.661}, "sites": [["Sc", "3a", 0, 0, 0], ["Nb", "6c", 0, 0, 0.1431], ["Fe", "3b", 0, 0, 0.5], ["Fe", "6c", 0, 0, 0.3331], ["Fe", "18h", 0.1655, 0.8345, 0.2484]], "relaxed_in": "r²SCAN", "starting_structure": "a calculated one from the Alexandria database"}, "values": {"anisotropy_constant_MJ_per_m3": 0.43, "anisotropy_energy_meV_per_magnetic_atom": 0.049, "easy_axis": "c", "direction_is_clear_of_the_k_point_error": true, "anisotropy_field_T": 0.83, "magnetic_hardness_parameter": 0.57, "bound_on_the_energy_product_kJ_per_m3": 336, "spin_magnetisation_T": 1.3, "orbital_moments_μB": {"spins along c": {"Sc": -0.005, "Nb": -0.022, "Fe1": 0.047, "Fe2": 0.041, "Fe3": 0.044}, "spins along a": {"Sc": -0.001, "Nb": -0.022, "Fe1": 0.046, "Fe2": 0.047, "Fe3": 0.044}}}, "ground_state": {"method": "r²SCAN", "program": "dft", "energy_above_hull_meV_per_atom": 35, "magnetic_order": "ferrimagnetic"}, "notes_on_the_results": {"notes": ["Spin–orbit coupling is added to the collinear state by second variation. In r²SCAN the spin moments within atomic spheres are Sc −0.44, Nb −0.82, Fe1 2.34, Fe2 2.69, Fe3 2.46 μB. The magnetic atoms are taken to be those of Fe1, Fe2 and Fe3.", "The easy axis is c. Spins at right angles to it, along a, cost 0.049 meV per magnetic atom more, so K = 0.43 MJ/m³, to within about 0.05 from the k-points and how they are summed.", "In meV per magnetic atom, the energy along a less that along c is made of +0.0200 from spin–orbit coupling in second variation with smearing, +0.0115 from removing the smearing and +0.0173 from the dipolar fields between the atoms (without a sample's shape). Half the change in each element's spin–orbit energy is Sc −0.0004, Nb +0.0631, Fe −0.0400. That splits what two elements cause together equally between them, and would add up to the first part if second order were exact. The shares leave out what removing the smearing adds, so they are at best a rough guide to which element causes the anisotropy.", "Orbital moments are means over a site's atoms, projected on orthogonalised (Löwdin) atomic orbitals, in second variation, and positive where parallel to the atom's spin.", "The elements' parts nearly cancel, so second variation may be far off a self-consistent result.", "The dipolar part is summed over the spin density of the run without spin–orbit coupling. It leaves out each atom's field on itself, taking an atom to be all the points that lie nearest to it. With touching spheres as the atoms, it would be +0.0183 meV per magnetic atom, in place of +0.0173.", "In its projected form, r²SCAN sees the spin density only along the direction that is being tested, so a tilt of the spins away from that direction has no exchange field. Symmetry lets the spins cant when they lie along some of these directions. The projected form leaves out the energy of that canting, which can exceed the whole anisotropy, and reverse its sign.", "The finest k-mesh has 2,048 points. The directions' energies are summed on it by tetrahedra, which have no smearing but converge more slowly with the k-mesh. The density, the spin and orbital moments and the elements' shares have a Gaussian smearing of 0.1 eV. The PAW data and the cutoff, of 561 eV, are the defaults of the DFT code."]}, "run_times": {"this_property": ["r²SCAN single point (12 atoms, 256 k-points, spin-polarised): 53 s on 4 vCPUs (Intel Xeon).", "NumPy and SciPy, dipolar sum over the spin density: 11 s on 4 vCPUs (Intel Xeon).", "r²SCAN single point with force-theorem magnetic anisotropy, continued from the converged state (12 atoms, 256 k-points, 2,048-point k-mesh for the non-self-consistent bands, spin-polarised): 10 min on 4 vCPUs (Intel Xeon).", "Together these used 46 vCPU-minutes."]}}